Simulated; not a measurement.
{"step": "BH2OC(CH3)(CHC(CH3)(O))* → acac* + BH2*", "abbreviations": {"acac": "acetylacetonate, C5H7O2"}, "face": "Cu(111)", "about": "Part of a network of reactions for the thermal atomic layer deposition of Cu on itself. The slab was cut from the crystal at rev-vdW-DF2's lattice (a = 3.608 Å), and is 6.2 Å thick, with its lowest 50% of atoms held. In rev-vdW-DF2's tests of this slab with Cl, CO and an adatom, a finer k-mesh than the energies' moved an energy of adsorption by up to 0.02 eV (1.4%), a wider cell (where the site was the same) by 0.03 eV (2.2%), and more held layers by 0.04 eV (3.0%), where the percentages are of those energies' mean size.", "method": "Plane-wave PAW DFT in our DFT code. rev-vdW-DF2 made the structures and vibrations, from starts that learned potentials proposed, and r²SCAN+rVV10, optB88-vdW and RPBE are single points on those structures. optB88-vdW is close kin to rev-vdW-DF2, so their agreement shows little, and RPBE has no dispersion, so it binds large fragments too weakly. A star marks what is adsorbed. Each fragment is alone in its cell on a clean face, where a film that grows is crowded and rough. Energies are electronic, with no zero-point energy unless they say so. The slab is Cu64, with its lowest 32 atoms held, in a cell of 0.90 nm² by 25 Å, with a dipole correction. Its k-mesh is 2×2 shifted for structures and 4×4 shifted for energies, which are extrapolated from a Gaussian smearing of 0.2 eV. Each energy had a search for lower electronic states. rev-vdW-DF2's also tested for a magnet, and the other methods have spin only where it found one. Wavenumbers are with the slab held still, so by the reduced mass the stretch of a bond to one of its atoms is too low, by up to about half where that atom is much the lighter. Reactants and products are each at their lowest found, and apart, from runs that aren't among those timed here. Free molecules and solids were relaxed in rev-vdW-DF2 too, in cells and meshes of their own, and each method has one cutoff for them and the slab. Atoms count as bonded within 1.22 times the sum of their covalent radii plus 0.1 Å, and hollows of different stacking aren't told apart.", "search": "The learned potential PET-MAD began 18 scans and 40 guesses with the bonds half made, and refined the lowest, which it also tried at 24 other places. Another learned potential climbed from 32 copies of the lowest tops. DFT tried 4 of the lowest paths, and a lower one may exist. Moves between sites and conformers are taken to be faster than the step. One calculator jumped between all these structures, which is the likely cause of any warning on its trajectory's energy.", "known_errors": ["Against 15 barriers of small molecules on Ru, Rh, Ir and NiAl, derived from measurements (three are those of functionals that match molecular beams, one of them RPBE), the mean absolute error was 0.41 eV (46% of the mean size) in rev-vdW-DF2, 0.50 (55%) in r²SCAN+rVV10, 0.35 (39%) in optB88-vdW and 0.16 (18%) in RPBE. On average rev-vdW-DF2 put the 7 from the gas 0.56 eV (77%) too low, the 5 splittings on the surface 0.29 eV (31%) too low and the 3 recombinations 0.28 eV (22%) too high. In rev-vdW-DF2, 29 differences between them of over 0.2 eV (0.87 on average) were 58% off, and 86% had the right sign. So rev-vdW-DF2 missed our pass mark (0.2 eV and 25%, with differences under 50% off and 85% right in sign). RPBE met it. Trends between faces are barely tested. No measured case had a halogen, a precursor or a large ligand, or was on Mo or a silicide.", "A random 162 steps were searched again on PET-MAD alone, about three times as hard and from another seed. In rev-vdW-DF2 its top was over 0.1 eV lower (about 14% of a typical barrier) in 24, and that much higher in 11. Only 10 of the lower ones were converged saddles that lead to the products, and those were at most 0.5 eV lower.", "As a test of the program alone, VASP made r²SCAN+rVV10 single points on the same structures for 1099 steps of smaller fragments without spin. Its barriers differed from our DFT code's by a mean 0.004 eV (0.6% of their mean size), and by at most 0.03."], "outcome": "The top is a saddle that was converged on DFT's forces, with a negative curvature along its mode. DFT relaxations from its two sides gave the structures before and after it. Those could stop at 0.05 eV/Å, so either may be a shelf and no true minimum.", "in_rev-vdW-DF2": {"apart": {"BH2OC(CH3)(CHC(CH3)(O))*": "B to 3 Cu; H to 1 Cu; O to 1 Cu", "BH2*": "B to 3 Cu; H to 1 Cu", "acac*": "O to 2 Cu (×2)"}, "along_the_path": {"before": {"eV_against_the_top_on_the_structures_mesh": -1.0, "parting_B1–O4_Å": 1.45, "bonded": "B to 3 Cu; H to 1 Cu; O to 1 Cu"}, "top": {"eV_against_the_top_on_the_structures_mesh": 0.0, "parting_B1–O4_Å": 2.4, "bonded": "B to 3 Cu; H to 1 Cu; O to 1 Cu; O to 2 Cu"}, "after": {"eV_against_the_top_on_the_structures_mesh": -0.22, "parting_B1–O4_Å": 3.97, "bonded": "B to 3 Cu; H to 1 Cu; O to 2 Cu (×2)"}}, "at_the_top": {"bonds_to_the_slab_Å": {"B1–Cu(s)": [2.05, 2.07, 2.27], "H3–Cu(s)": [1.83], "O4–Cu(s)": [2.12], "O17–Cu(s)": [2.04, 2.23]}, "own_bonds_Å": {"B1–H2": 1.2, "B1–H3": 1.25, "O4–C5": 1.29, "C5–C6": 1.5, "C5–C10": 1.41, "C10–C12": 1.4, "C12–C13": 1.5, "C12–O17": 1.29}, "bader_charge_e": -0.79, "bader_charges_e": {"B1": 0.95, "O4": -1.11, "C5": 0.76, "C6": 0.01, "C10": -0.05, "C12": 0.72, "C13": 0.01, "O17": -1.15}, "work_function_eV": {"clean": 5.02, "with_it": 4.12}, "d_band_centre_of_the_bonded_atoms_when_clean_eV": -2.44, "largest_move_of_a_slab_atom_Å": 0.14, "wavenumbers_cm-1": "113i 39 60 81 106 120 128 150 178 180 206 223 308 359 396 414 418 500 526 560 619 632 735 773 907 918 994 998 1004 1010 1092 1183 1232 1330 1336 1340 1406 1412 1416 1423 1480 1508 2157 2558 2899 2917 2978 2985 3042 3044 3096", "structure_Å": "B1 0.00 0.00 1.58; H2 0.23 0.71 2.52; H3 -0.79 -0.93 1.86; O4 1.74 -1.56 2.11; C5 2.68 -1.35 2.96; C6 2.76 0.02 3.60; H7 1.83 0.23 4.15; H8 2.84 0.77 2.80; H9 3.62 0.11 4.27; C10 3.61 -2.33 3.36; H11 4.25 -2.06 4.20; C12 3.85 -3.60 2.81; C13 4.85 -4.52 3.44; H14 5.70 -4.65 2.74; H15 4.40 -5.51 3.57; H16 5.22 -4.15 4.40; O17 3.29 -4.04 1.72; Cu(s) -1.05 -0.89 0.05; Cu(s) 1.54 -0.81 0.13; Cu(s) 0.27 1.36 0.04; Cu(s) 2.78 -3.04 0.02; Cu(s) 4.09 -5.29 0.06"}}, "notes": ["In RPBE the reactant lies above the free molecule at this structure, so that method's rates here mean little.", "No barrier was sought between the gas and its adsorbed state."], "run_times": ["a search for a fragment's poses with the learned potential PET-MAD (81 atoms): 666 s on 16 vCPUs (AMD EPYC).", "a search for a step's saddles with the learned potential PET-MAD (81 atoms): 867 s on 16 vCPUs (Intel Xeon).", "rev-vdW-DF2 search for a saddle and its ends in our DFT code, with the learned potential PET-MAD choosing the steps, 2 runs (81 atoms): 719 to 863 s each on 16 vCPUs (AMD EPYC, Intel Xeon).", "rev-vdW-DF2 relaxation of a slab in our DFT code (64 atoms): 33 s on 16 vCPUs (AMD EPYC).", "rev-vdW-DF2 single point on a slab in our DFT code, with a search for lower electronic states, 3 runs (64 to 81 atoms): 22 to 452 s each on 16 vCPUs (AMD EPYC, Intel Xeon).", "r²SCAN+rVV10 single point on a slab in our DFT code, with a search for lower electronic states, 2 runs (64 to 81 atoms): 210 to 341 s each on 16 vCPUs (AMD EPYC, Intel Xeon).", "optB88-vdW single point on a slab in our DFT code, with a search for lower electronic states, 2 runs (64 to 81 atoms): 73 to 148 s each on 16 vCPUs (Intel Xeon).", "RPBE single point on a slab in our DFT code, with a search for lower electronic states, 2 runs (64 to 81 atoms): 50 to 118 s each on 16 vCPUs (AMD EPYC, Intel Xeon).", "searches for saddles and their ends with a learned potential, and not DFT (81 atoms): 21 s on one shared H100.", "rev-vdW-DF2 force constants of an adsorbate by finite differences in our DFT code, 3 runs (81 atoms): 520 to 879 s each on 16 vCPUs (AMD EPYC, Intel Xeon)."]}